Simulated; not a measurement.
{"formula": "MoP4O12", "space_group": "P-1", "property": "electronic permittivity and Born charges", "method": {"name": "HSE06 perturbation theory, with the ions held, on the structure from r²SCAN+U (U = 2.7 eV on Mo), in its magnetic order", "program": "dft", "known_error": "In our tests of HSE06 on 15 magnetic insulators, beside four in which it gave no value or didn't finish, the electronic permittivity was typically 6% from the measured one, and no crystal's mean error was much over 10%, except in two compounds of Eu, whose values were 20 and 51% too high, but no tested crystal had a moment on a 4d or 5d metal."}, "notes": ["The indices and the reflectance, at normal incidence, hold well below the gap and above the vibrations, and the polarisability is by Clausius and Mossotti's relation. A single permittivity is a mean over directions, and the single index and the reflectance follow from the mean electronic permittivity. The principal indices are listed lowest first, and the birefringence is their spread.", "Tensors have x along a and y in the plane of a and b, and a Born tensor is that of the atom at its site's listed position, with a row for each direction of the field. An element's sites are numbered in the structure's order.", "The structure's stability wasn't tested in HSE06.", "The remaining notes are on the crystal's structure and ground state.", "The gap in r²SCAN+U may be too narrow, but a U on Mo or W can also open a gap in a crystal that is really a metal.", "r²SCAN+U can choose the wrong magnetic order, or give one to a crystal that really has none.", "With a U, an order of the d orbitals can distort a crystal far more than it really does."], "values": {"electronic_permittivity": 2.85, "refractive_index": 1.69, "principal_refractive_indices": [1.643, 1.68, 1.738], "birefringence": 0.094, "reflectance_below_the_gap": 0.065, "electronic_polarisability_Å3_per_formula_unit": 20.1, "electronic_permittivity_tensor": [[2.97, -0.1, -0.01], [-0.1, 2.81, -0.06], [-0.01, -0.06, 2.76]], "born_charges_e": [{"site": "Mo", "mean": 5.29, "tensor": [[5.83, -0.59, -0.46], [-0.6, 4.93, -0.32], [-0.47, -0.26, 5.11]]}, {"site": "P1", "mean": 4.34, "tensor": [[4.2, 0.8, 0.47], [-0.11, 4.45, 0.23], [-0.74, -0.65, 4.37]]}, {"site": "P2", "mean": 4.34, "tensor": [[4.29, -0.08, -0.3], [0.68, 4.27, -0.79], [0.11, 0.81, 4.45]]}, {"site": "P3", "mean": 3.98, "tensor": [[4.35, -0.98, 0.32], [-0.01, 4.31, -0.56], [0.89, -0.51, 3.27]]}, {"site": "P4", "mean": 3.96, "tensor": [[4.61, -0.04, 0.94], [-0.79, 4.05, -0.17], [0.66, -0.76, 3.23]]}, {"site": "O1", "mean": -2.02, "tensor": [[-2.55, -0.98, 1.22], [-0.72, -1.41, 0.59], [1.44, 0.88, -2.1]]}, {"site": "O2", "mean": -2.06, "tensor": [[-3.57, 1.17, -0.48], [1.47, -1.59, 0.37], [-0.67, 0.44, -1.02]]}, {"site": "O3", "mean": -1.79, "tensor": [[-0.94, -0.08, 0.01], [-0.32, -2.6, -0.99], [-0.2, -1.4, -1.83]]}, {"site": "O4", "mean": -1.24, "tensor": [[-1.1, 0.15, -0.12], [0, -1.25, -0.09], [-0.22, -0.13, -1.35]]}, {"site": "O5", "mean": -2.02, "tensor": [[-2.33, -0.27, 1.54], [-0.49, -1.11, 0.64], [1.37, 0.25, -2.6]]}, {"site": "O6", "mean": -2.04, "tensor": [[-2.69, 1.86, -0.33], [1.4, -2.43, 0.31], [-0.6, 0.62, -1.0]]}, {"site": "O7", "mean": -1.91, "tensor": [[-1.06, 0.2, -0.14], [0.11, -2.72, 1.3], [-0.01, 1.15, -1.95]]}, {"site": "O8", "mean": -1.96, "tensor": [[-1.08, 0.19, -0.2], [0.11, -3.25, 1.16], [-0.17, 0.96, -1.56]]}, {"site": "O9", "mean": -1.8, "tensor": [[-1.0, -0.07, 0.03], [0.23, -2.15, -1.28], [0.35, -1.07, -2.24]]}, {"site": "O10", "mean": -1.23, "tensor": [[-1.34, -0.05, -0.03], [0.08, -1.08, 0.17], [0.05, 0.25, -1.28]]}, {"site": "O11", "mean": -1.97, "tensor": [[-3.05, -0.7, -1.18], [-0.59, -1.28, -0.28], [-0.91, -0.2, -1.57]]}, {"site": "O12", "mean": -1.88, "tensor": [[-2.56, -0.55, -1.27], [-0.43, -1.15, -0.29], [-0.89, -0.37, -1.92]]}]}, "structure": {"cell": {"a": 7.295, "b": 7.393, "c": 9.691, "alpha": 107.51, "beta": 99.79, "gamma": 111.21}, "sites": [["Mo", "2i", 0.0571, 0.3028, 0.2497], ["P", "2i", 0.2615, 0.7868, 0.5242], ["P", "2i", 0.2639, 0.2342, 0.9707], ["P", "2i", 0.2799, 0.0045, 0.3145], ["P", "2i", 0.3105, 0.534, 0.8154], ["O", "2i", 0.0956, 0.7378, 0.598], ["O", "2i", 0.1362, 0.5955, 0.8315], ["O", "2i", 0.1517, 0.0007, 0.9033], ["O", "2i", 0.1704, 0.8227, 0.1702], ["O", "2i", 0.2092, 0.3521, 0.1014], ["O", "2i", 0.242, 0.1999, 0.3397], ["O", "2i", 0.2451, 0.9586, 0.4626], ["O", "2i", 0.2487, 0.3169, 0.8401], ["O", "2i", 0.2603, 0.6089, 0.3998], ["O", "2i", 0.3676, 0.5133, 0.6769], ["O", "2i", 0.4753, 0.9169, 0.6546], ["O", "2i", 0.4961, 0.702, 0.9707]], "relaxed_in": "r²SCAN+U (U = 2.7 eV on Mo)", "starting_structure": "a calculated one from the Alexandria database"}, "ground_state": {"method": "r²SCAN+U", "program": "dft", "energy_above_hull_meV_per_atom": 17, "magnetic_order": "antiferromagnetic"}, "notes_on_the_results": {"notes": ["The remaining notes are on the crystal's structure and ground state.", "The crystal's relaxation began in space group C2/c with 34 atoms in the primitive cell, and didn't keep that symmetry.", "Another structure of this formula, one from the Materials Project in space group C2/c, lies 6 meV per atom below the crystal."]}, "run_times": {"this_property": ["HSE06 single point (34 atoms, 18 k-points, spin-polarised): 9.6 min on 16 vCPUs (Intel Xeon).", "HSE06 DFPT permittivity and Born charges with their ground state (34 atoms, 18 k-points, further k-points of its own for the field's response, spin-polarised): 24 min on 32 vCPUs (Intel Xeon).", "Together these used 15 vCPU-hours."]}}